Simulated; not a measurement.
{"material": "amorphous Si₆₅Ca₁₉B₁₆ oxynitride with 38% N", "nominal_atomic_percent": {"B": 6.52, "Ca": 7.74, "N": 22.51, "O": 36.73, "Si": 26.49}, "how_its_cells_were_made": "The learned potential PET-MAD-S 1.6 cooled 6 melts of about 100 atoms (starting temperature 3900 to 4400 K) at 110 to 120 K/ps, with its pressure corrected to DFT's, to 45% of their starting temperature, and then to 300 K in a few ps. VASP, in r²SCAN+rVV10 without spin, then relaxed each glass's atoms and volume at 0 K. Springs kept the hot anions from pairing. So fast a quench leaves more disorder than a real glass has, and the composition may really crystallise or unmix.", "caution": "Some of these results are doubtful; see the notes after them.", "cell": "Number 4 of 6. One cell's values scatter about the glass's.", "atoms_in_the_cell": {"B": 7, "Ca": 8, "N": 23, "O": 38, "Si": 27}, "structure": {"method": "A learned potential's quench, last relaxed in r²SCAN+rVV10 by our DFT code.", "cubic_cell_side_angstrom": 10.85, "positions_angstrom": {"B": [[8.39, 10.36, 7.01], [10.81, 8.26, 9.41], [8.47, 1.1, 5.16], [6.52, 1.97, 9.97], [0.88, 1.63, 9.22], [6.71, 3.24, 1.44], [3.26, 10.62, 1.89]], "Ca": [[2.85, 7.2, 10.62], [3.5, 2.22, 7.37], [8.87, 0.03, 10.17], [0.65, 10.37, 7.46], [2.57, 3.71, 10.47], [7.2, 3.81, 4.28], [4.07, 3.37, 3.37], [8.83, 10.84, 2.54]], "N": [[10.7, 4.81, 7.66], [7.79, 0.74, 6.38], [1.72, 5.18, 3.84], [3.79, 9.81, 4.75], [9.34, 6.41, 0.95], [4.94, 5.55, 0.06], [0.27, 7.71, 8.12], [3.13, 6.76, 8.37], [4.67, 10.25, 2.14], [1.33, 2.62, 8.46], [5.17, 8.45, 7.43], [6.13, 2.85, 0.08], [3.73, 6.79, 5.54], [2.63, 10.41, 0.58], [6.92, 1.32, 8.92], [7.93, 4.06, 1.41], [10.68, 4.19, 1.75], [0.78, 5.48, 10.26], [1.24, 6.63, 6.17], [2.47, 8.99, 6.72], [2.35, 4.03, 6.35], [8.5, 5.58, 3.67], [0.51, 0.52, 9.81]], "O": [[0.64, 2.48, 3.68], [9.83, 0.57, 4.95], [9.53, 8.41, 9.93], [7.15, 7.21, 10.25], [4.57, 3.81, 8.83], [10.82, 2.56, 6.2], [4.89, 7.81, 3.37], [6.47, 7.25, 5.28], [7.24, 9.99, 0.99], [10.62, 10.15, 1.27], [6.45, 9.76, 4.28], [6.02, 2.94, 2.51], [9.35, 6.64, 6.03], [9.71, 3.58, 10.12], [2.14, 8.01, 3.78], [2.54, 0.37, 2.89], [5.02, 0.36, 7.16], [10.63, 7.2, 3.72], [6.85, 4.52, 8.96], [7.87, 9.17, 6.58], [2.41, 3.43, 1.88], [9.36, 10.45, 7.93], [9.15, 6.0, 9.14], [5.11, 10.58, 10.38], [1.51, 0.55, 5.32], [6.79, 6.52, 1.85], [8.01, 1.77, 4.12], [6.02, 2.88, 6.83], [5.4, 5.6, 7.06], [1.02, 8.81, 10.12], [3.79, 1.74, 4.9], [9.15, 1.7, 1.02], [1.26, 6.66, 1.66], [3.17, 10.34, 8.67], [5.1, 8.19, 0.55], [5.28, 5.1, 4.11], [8.54, 8.36, 4.22], [3.44, 1.75, 9.91]], "Si": [[8.73, 7.02, 10.32], [2.28, 5.45, 5.49], [1.9, 7.53, 7.52], [0.26, 1.59, 4.96], [2.91, 8.38, 5.17], [2.97, 0.46, 4.47], [0.93, 10.25, 0.21], [10.34, 4.88, 9.32], [7.26, 8.66, 5.19], [5.79, 4.23, 7.76], [3.58, 0.2, 10.11], [4.46, 6.95, 7.32], [9.39, 3.27, 0.88], [5.68, 9.75, 0.8], [0.9, 3.58, 7.11], [6.45, 1.25, 7.3], [5.18, 6.63, 4.49], [5.0, 9.44, 3.6], [9.22, 6.87, 4.4], [1.13, 3.79, 2.79], [5.65, 4.29, 10.1], [0.08, 5.72, 0.92], [8.18, 5.66, 2.05], [1.24, 6.76, 3.3], [10.6, 6.4, 7.01], [5.98, 6.81, 0.48], [4.13, 9.72, 7.44]]}}, "density": {"method": "The volume that VASP's r²SCAN+rVV10 gave after the learned potential's quench.", "known_error": "It was 4% from the measured density (root mean square) in 45 oxide glasses and dense films.", "g_per_cm3": 2.71}, "thermal_conductivity": {"method": "Calculated by the harmonic theory of Allen and Feldman, in r²SCAN+rVV10 without spin, by our plane-wave PAW DFT code. That relaxed the cell's atoms again at its volume, to 0.003 eV/Å, and found its force constants by perturbation theory, at 500 eV and Γ. They were interpolated to 4×4×4 wavevectors, with the long-ranged forces of the Born charges. A mode's diffusivity sums its couplings to the others by the heat flux, and we gave that sum's delta function a Gaussian's standard deviation of 1.5 meV, which is four spacings of the lower half of the modes. The modes have Bose–Einstein statistics, and the structure is frozen at every temperature. Anharmonicity, the long free paths of sound waves, any electrons' heat and a film's interfaces are left out.", "known_error": "It usually reads low, and it failed its check on films. For about 55 bulk oxide glasses at room temperature, it gave a median 0.8 of the measured value, and 0.65 to 1.1 for eight in ten. About a quarter of those were measured as diffusivities, which we multiplied by our own heat capacities. For 19 oxide and nitride films the median was 0.8 too, but that range was 0.5 to 1.6, and it predicted the changes between one laboratory's films no better than assuming none. In–Zn and In–Ga–Zn oxides read 0.45 to 0.75, and no oxide of Hf or Zr could be checked. Other temperatures are nearly unchecked, and the cold values can be much lower still, as Si₃N₄'s was at 100 K.", "at_300_k_w_per_m_k": 0.855, "along_x_y_and_z_at_300_k_w_per_m_k": [0.843, 0.794, 0.927], "by_temperature_w_per_m_k": {"100 K": 0.405, "150 K": 0.576, "200 K": 0.698, "250 K": 0.787, "300 K": 0.855, "400 K": 0.947, "500 K": 1.0, "600 K": 1.04}}, "dielectric_response": {"method": "Perturbation theory in r²SCAN+rVV10 by our DFT code, on a shifted 2×2×2 mesh, with the ions' part from the harmonic modes at Γ. One soft mode can dominate that part in a cell.", "known_error": "These weren't themselves checked against measurements. In 356 oxide cells both constants were a median 2% above those of a method in VASP, whose static constant erred by about 25% against measured oxides. That one was 1.6 to 1.8 times too high for five of nine films with much La or Zr, and only 0.4 to 0.6 of the four highest measured constants, those of Nb₂O₅, SrTa₂O₆, LaLuO₃ and a bismuth borate.", "electronic_dielectric_constant": 3.02, "static_dielectric_constant": 7.44, "mean_born_charges_e": {"B": 2.06, "Ca": 2.44, "N": -2.14, "O": -1.82, "Si": 3.13}}, "notes_on_the_results": {"caution": ["In this cell, as last relaxed in r²SCAN+rVV10 by our DFT code, boron has only two neighbours within 2 Å at 2 of 7 sites. The learned potential's fast quench often leaves such atoms, which a real glass needn't have. In r²SCAN+rVV10, cells with them typically have a harmonic mode at 1,800 to 2,100 cm⁻¹, which cells without them lack."]}, "run_times": ["r²SCAN+rVV10 relaxation, perturbation theory with a field and Allen–Feldman sums in our DFT code (103 atoms): 403 s on 16 vCPUs (AMD EPYC)."]}